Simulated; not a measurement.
{"formula": "CuCoGaF6", "space_group": "P-31c", "property": "lattice thermal conductivity", "of": {"temperature_K": 300}, "method": {"name": "the phonons' Boltzmann equation with three-phonon, four-phonon and isotope scattering but none by spins, and wave-like tunnelling between branches, on forces from r²SCAN+U", "program": "The DFT code, phono3py 4.13 and FourPhonon 1.3, with our own scripts for the force constants", "known_error": "In our test of r²SCAN near 300 K on 7 crystals with such strongly damped phonons, it was typically a factor of 1.4 from the measured value, and mostly too low. None of those was a metal or a magnet, or held hydrogen."}, "notes": ["The crystal is taken as perfectly ordered, and any mixing of its elements on one kind of site, as in a solid solution, would usually lower the conductivity, and greatly if their masses differ widely.", "The conductivity is a mean over directions, for the perfect lattice as it is at 0 K, whether or not that survives to this temperature.", "The force constants were fitted to the forces in 78 randomly displaced supercells, without the long-range forces of Born charges, for which the crystal's gap in r²SCAN+U is too narrow.", "The forces are those of the antiferromagnetic state that was calculated, at 0 K. Heat that the spins carry is left out, and so is their scattering of phonons. That scattering would lower the lattice's part, above all where the spins are disordered. In our test at 300 K, MnF₂, MnO and MnTe, and NiO and Fe₂O₃ with a U, came out at 0.7 to 1.4 times their measured conductivities, but Cr₂O₃ at 3.4 times.", "The strongest bonds set the cubic forces' share, which says little of a loosely held atom.", "The carriers' medians are weighted by the heat that each mode carries, and that of the free path needn't be the product of the other two. These medians follow whichever modes still carry the heat, so more scattering can raise them.", "The carriers' speed along a direction is only its part that way, and the figures that name no direction are of the mean.", "Branches are counted from the lowest at each wavevector.", "The phonons' mesh has 405 wavevectors, and a listed mode's share of the heat is that of all its equivalent wavevectors together. The modes nearest Γ also stand for the longer waves that the mesh misses, so their shares, and those of the lowest frequencies, depend on the mesh. The four-phonon rates are sampled at random, so the lifetime and share of a mode that is scattered mostly that way can be far off.", "Tunnelling between branches is in the conductivity, and is left out of the shares of the heat and of the medians.", "The heat capacity and the diffusivity too are the vibrations' alone.", "Wavevectors q are in the reciprocal axes of the conventional cell.", "The remaining notes are on the crystal's structure and ground state.", "In our tests on five chlorides and bromides, the gap in r²SCAN with a U was up to 1.5 eV too narrow. We have tested no fluoride, whose gap may be several eV too narrow.", "r²SCAN+U can choose the wrong magnetic order, or give one to a crystal that really has none."], "caution": "Some of these results are doubtful; see the notes after them.", "structure": {"cell": {"a": 5.223, "c": 9.13}, "sites": [["Cu", "2b", 0, 0, 0], ["Co", "2c", "1/3", "2/3", 0.25], ["Ga", "2d", "2/3", "1/3", 0.25], ["F", "12i", 0.0212, 0.3667, 0.637]], "relaxed_in": "r²SCAN+U (U = 2.3 eV on Co)", "starting_structure": "a calculated one from the Alexandria database"}, "values": {"conductivity_W_per_m_K": 1.5, "conductivity_by_axis_W_per_m_K": {"a": 1.8, "b": 1.8, "c": 0.83}, "isotopically_pure_conductivity_W_per_m_K": 1.5, "conductivity_in_100_nm_grains_W_per_m_K": 1.4, "conductivity_by_axis_within_one_100_nm_grain_W_per_m_K": {"a": 1.8, "b": 1.8, "c": 0.8}, "frequency_below_which_heat_is_carried_in_100_nm_grains_cm-1": {"50%": 60, "90%": 259}, "percent_of_heat_by_the_lowest_three_branches_in_100_nm_grains": 39, "lattice_thermal_diffusivity_mm2_per_s": 0.5, "isochoric_heat_capacity_MJ_per_m3_K": 2.97, "heat_carriers": {"median_free_path_nm": 3.5, "median_speed_km_per_s": 1.9, "median_lifetime_ps": 1.5, "percent_of_heat_capacity_that_carries_half_the_heat": 3.2}, "heat_carriers_along_the_best_direction": {"median_speed_km_per_s": 1.6, "median_lifetime_ps": 1.6, "percent_of_heat_capacity_that_carries_half_the_heat": 1.8}, "heat_carriers_along_the_worst_direction": {"median_speed_km_per_s": 1.1, "median_lifetime_ps": 1.3, "percent_of_heat_capacity_that_carries_half_the_heat": 2.2}, "frequency_below_which_heat_is_carried_cm-1": {"50%": 59, "90%": 255}, "percent_of_heat_by_frequency_cm-1": {"0 to 50": 41, "50 to 100": 27, "100 to 150": 7, "150 to 200": 4, "200 to 250": 9, "250 to 300": 2, "300 to 350": 2, "350 to 400": 3, "over 400": 3}, "percent_of_heat_by_branch": {"1": 12, "2": 16, "3": 12, "4": 13, "5": 12, "6": 3, "7 to 54": 32}, "modes_that_carry_the_most_heat": [{"branch": 5, "at": "q = (1/9, 0, 1/5)", "equivalent_wavevectors": 12, "frequency_cm-1": 46, "speed_km_per_s": 4.5, "lifetime_ps": 2.2, "percent_of_heat": 4.4}, {"branch": 4, "at": "q = (1/9, 0, 0)", "equivalent_wavevectors": 6, "frequency_cm-1": 42, "speed_km_per_s": 4.9, "lifetime_ps": 2.1, "percent_of_heat": 3.0}, {"branch": 2, "at": "q = (1/9, 0, 1/5)", "equivalent_wavevectors": 12, "frequency_cm-1": 21, "speed_km_per_s": 2.2, "lifetime_ps": 4.5, "percent_of_heat": 1.9}, {"branch": 3, "at": "q = (1/9, 0, 2/5)", "equivalent_wavevectors": 12, "frequency_cm-1": 33, "speed_km_per_s": 2.2, "lifetime_ps": 4.6, "percent_of_heat": 1.7}, {"branch": 4, "at": "q = (1/9, 0, 2/5)", "equivalent_wavevectors": 12, "frequency_cm-1": 39, "speed_km_per_s": 3.1, "lifetime_ps": 2.0, "percent_of_heat": 1.5}, {"branch": 2, "at": "q = (2/9, −1/9, 1/5)", "equivalent_wavevectors": 6, "frequency_cm-1": 34, "speed_km_per_s": 2.2, "lifetime_ps": 7.5, "percent_of_heat": 1.4}, {"branch": 2, "at": "q = (1/9, 0, 0)", "equivalent_wavevectors": 6, "frequency_cm-1": 18, "speed_km_per_s": 2.2, "lifetime_ps": 4.9, "percent_of_heat": 1.3}, {"branch": 4, "at": "q = (1/9, 0, 1/5)", "equivalent_wavevectors": 12, "frequency_cm-1": 42, "speed_km_per_s": 3.8, "lifetime_ps": 0.99, "percent_of_heat": 1.2}], "heat_capacity_weighted_anharmonic_linewidth_percent_of_frequency": 7.0, "cubic_forces_at_classical_thermal_displacements_percent_of_harmonic": 21, "four_phonon_percent_of_heat_carrying_phonons_scattering": 20, "tunnelling_percent_of_conductivity": 32}, "ground_state": {"method": "r²SCAN+U", "program": "dft", "energy_above_hull_meV_per_atom": 122, "magnetic_order": "antiferromagnetic", "kind_of_order_is_decided_in_this_method": false}, "notes_on_the_results": {"notes": ["The conductivity would be 20% higher without four-phonon scattering, and 4% lower in the relaxation-time approximation.", "Our own correction for the longest sound waves, which phono3py's mesh samples poorly, gives 4% of the conductivity.", "The grains' walls are taken to scatter every phonon. The conductivity in grains includes 0.47 W/(m K) of tunnelling, which was calculated again with the walls' scattering added to the modes' widths. The values by axis within one grain include tunnelling.", "Tunnelling isn't calculated again for the mean values without four-phonon scattering and with one isotope of each element, but is held at 0.47 W/(m K).", "By the fitted force constants, the lowest optical mode at Γ is 16 cm⁻¹, moving the atoms mostly perpendicular to c, with 49% of its kinetic energy on F, 27% on Ga and 24% on Co; and the lowest mode of the waves that double the cell, at A, is 14 cm⁻¹, moving the atoms mostly perpendicular to c, with 42% of its kinetic energy on F, 24% on Ga, 21% on Co and 13% on Cu. Under 40 cm⁻¹ the fit can be off by tens of cm⁻¹, and can hide a weak instability. A mode can be low because its atoms are heavy, so these shares needn't show which atom is held most loosely. But a separate calculation by frozen waves gave 5 cm⁻¹ for the lowest optical mode at Γ. So at least one of the two calculations is off there, and the conductivity may be too.", "At 300 K its phonons are strongly damped. Heat then also shifts their frequencies, which is left out, and can change the value by a third or more.", "In its harmonic spectrum, by frozen waves, a mode at Γ or on the zone's boundary is too soft, beside the calculation's noise, to be sure of its frequency or that it's real.", "The remaining notes are on the crystal's structure and ground state.", "The magnetic order is undecided, since the lowest states are too close to rank with confidence."]}, "run_times": {"this_property": ["Drawing of randomly displaced supercells: 2 s on 4 vCPUs (AMD EPYC).", "r²SCAN+U single point, 82 runs (spin-polarised): from 58 s (54 atoms, 30 k-points) to 31 min (90 atoms, 30 k-points) on 16 vCPUs, summing to 6.2 h.", "phono3py and FourPhonon, phonon Boltzmann transport with three-phonon scattering and randomly sampled four-phonon processes, after a fit of force constants to given forces (18 atoms, 405 three-phonon q-points): 3.1 min on 16 vCPUs (AMD EPYC).", "Together these used 100 vCPU-hours."]}}